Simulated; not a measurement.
{"formula": "CsBr", "space_group": "Pm-3m", "property": "the elastic constants, and the bulk, shear and Young's moduli", "method": {"name": "small strains, starting from the crystal as relaxed in PBE", "program": "our DFT code", "run_in": "PBE", "as_run": ["Our DFT code strained the relaxed crystal, in PBE."], "in_general": "The cell is strained slightly along each independent direction, its atoms are relaxed, and the elastic constants are read from the stresses, in the ground state's own method and magnetic order. The moduli are Hill's means for a dense polycrystal at 0 K. They say how a perfect crystal gives at first, and nothing of when it yields or breaks. Our DFT code, VASP or ABINIT gives the forces and stresses, and our own scripts fit the constants to them. Outside our DFT code they also relax the atoms, and they correct VASP's stress for its cutoff."}, "notes": ["Our DFT code strained the relaxed crystal, in PBE."], "structure": {"cell": {"a": 4.39}, "sites": [["Cs", "1a", 0, 0, 0], ["Br", "1b", 0.5, 0.5, 0.5]], "relaxed_in": "PBE", "starting_structure": "a measured one from the Crystallography Open Database"}, "values": {"bulk_modulus_in_GPa": 12, "shear_modulus_in_GPa": 7, "Young's_modulus_in_GPa": 17}, "notes_on_the_results": {"notes": ["Elastic constants in GPa (atoms relaxed under strains of about 1%): C₁₁ = 26.8, C₁₂ = 5.0, C₄₄ = 4.6.", "A polycrystal, by Hill's mean: bulk modulus 12.3 GPa, shear modulus 6.6 GPa, Young's modulus 16.7 GPa, Poisson's ratio 0.27."]}, "run_times": {"this_calculation": ["Our DFT code, PBE relaxation in a fixed cell for the elastic constants, 2 runs (2 atoms, 256 k-points, 1 step): 2 s each on 4 vCPUs (Intel Xeon)."]}}